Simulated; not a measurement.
{"formula": "Rb3Se2S", "space_group": "P-62m", "property": "phonon spectrum", "method": {"name": "harmonic phonons by finite displacements in r²SCAN+rVV10", "program": "The DFT code for the forces and phonopy 4.13 for the interpolation, with our own scripts for the force constants and sums", "known_error": "In our tests of r²SCAN on insulators without moments, the highest optical frequency at Γ, without any longitudinal shift, was typically 1.3% from the measured one (91 crystals) and the entropy at 298 K 1.2% (62), with nine in ten within about 6 and 4%, but one soft polar mode was 30% too low."}, "notes": ["The force constants are from frozen waves at 4 distinct wavevectors, on a superlattice that is at least 12 Å across.", "The LO–TO splitting is from Born charges and ε∞ found by perturbation theory with r²SCAN.", "The sums over the modes are given whether or not the crystal survives to each temperature, and leave out anharmonicity and thermal expansion.", "An instability between the calculated wavevectors could be missed, as could a weak one to a uniform strain.", "The Debye temperature is that of a Debye spectrum with the same mean frequency, and can lie far from the usual one, which rests on the sound waves.", "The dispersion's lines are in the reciprocal axes of the conventional cell, and run from Γ up to the wave that doubles the primitive cell. A point with * is interpolated, which is least sure for the lowest branches, and can make a real mode imaginary. At ζ = 0 the longitudinal modes have their shift for that direction.", "The remaining notes are on the crystal's structure and ground state.", "The gap in r²SCAN+rVV10 is typically 20 to 30% too narrow, by our tests."], "structure": {"cell": {"a": 9.096, "c": 6.134}, "sites": [["Rb", "3f", 0.2992, 0, 0], ["Rb", "3g", 0.6527, 0, 0.5], ["Se", "4h", "1/3", "2/3", 0.1968], ["S", "2e", 0, 0, 0.3267]], "relaxed_in": "r²SCAN+rVV10", "starting_structure": "a calculated one from the Open Quantum Materials Database"}, "values": {"has_imaginary_modes": false, "highest_frequency_cm-1": 476, "optical_frequencies_at_gamma_cm-1": [48, 48, 54, 54, 56, 63, 63, 67, 73, 73, 73, 76, 80, 80, 81, 81, 82, 91, 91, 97, 100, 105, 105, 107, 110, 110, 130, 130, 142, 142, 260, 261, 474], "frequencies_at_zone_boundary_cm-1": {"M": [30, 34, 35, 35, 36, 40, 54, 55, 60, 62, 64, 66, 71, 74, 78, 79, 79, 81, 82, 82, 83, 90, 93, 101, 105, 108, 112, 116, 126, 130, 130, 143, 159, 260, 261, 474], "L": [34, 36, 42, 43, 46, 53, 56, 56, 57, 58, 60, 62, 71, 76, 79, 82, 85, 86, 88, 90, 103, 104, 105, 106, 107, 107, 108, 110, 121, 139, 140, 141, 142, 264, 264, 476], "A": [43, 43, 51, 53, 53, 55, 55, 56, 56, 56, 63, 63, 65, 65, 67, 80, 82, 88, 90, 98, 99, 99, 99, 99, 109, 109, 111, 111, 128, 139, 139, 142, 142, 264, 264, 476]}, "dispersion_cm-1": {"(ζ, 0, 0)": {"ζ = 0": [0, 0, 0, 48, 48, 54, 54, 56, 63, 63, 67, 73, 73, 73, 76, 80, 80, 81, 81, 82, 91, 91, 97, 100, 105, 106, 107, 110, 119, 130, 130, 142, 164, 260, 261, 474], "ζ = 1/4*": [15, 19, 30, 43, 47, 48, 50, 52, 58, 62, 67, 71, 73, 73, 77, 79, 79, 79, 81, 85, 90, 91, 91, 100, 105, 108, 111, 112, 122, 130, 130, 143, 162, 260, 261, 474], "ζ = 1/2": [30, 34, 35, 35, 36, 40, 54, 55, 60, 62, 64, 66, 71, 74, 78, 79, 79, 81, 82, 82, 83, 90, 93, 101, 105, 108, 112, 116, 126, 130, 130, 143, 159, 260, 261, 474]}, "(ζ, ζ, 0)": {"ζ = 0": [0, 0, 0, 48, 48, 54, 54, 56, 63, 63, 67, 73, 73, 73, 76, 80, 80, 81, 81, 82, 91, 91, 97, 100, 105, 106, 107, 110, 119, 130, 130, 142, 164, 260, 261, 474], "ζ = 1/3*": [25, 30, 30, 37, 38, 38, 58, 58, 59, 66, 71, 71, 72, 72, 74, 75, 79, 79, 84, 84, 84, 86, 86, 93, 108, 114, 116, 116, 122, 130, 130, 152, 152, 261, 261, 474], "ζ = 1/2": [30, 34, 35, 35, 36, 40, 54, 55, 60, 62, 64, 66, 71, 74, 78, 79, 79, 81, 82, 82, 83, 90, 93, 101, 105, 108, 112, 116, 126, 130, 130, 143, 159, 260, 261, 474]}, "(0, 0, ζ)": {"ζ = 0": [0, 0, 0, 48, 48, 54, 54, 56, 63, 63, 71, 73, 73, 73, 76, 80, 80, 81, 81, 86, 91, 91, 97, 100, 105, 105, 110, 110, 128, 130, 130, 142, 142, 260, 261, 474], "ζ = 1/4*": [26, 26, 34, 52, 52, 53, 55, 55, 62, 62, 67, 67, 68, 68, 76, 78, 80, 82, 93, 93, 94, 96, 96, 98, 106, 106, 111, 111, 128, 134, 134, 142, 142, 262, 262, 475], "ζ = 1/2": [43, 43, 51, 53, 53, 55, 55, 56, 56, 56, 63, 63, 65, 65, 67, 80, 82, 88, 90, 98, 99, 99, 99, 99, 109, 109, 111, 111, 128, 139, 139, 142, 142, 264, 264, 476]}}, "density_of_states": {"bin_width_cm-1": 25, "percent_of_modes": [1, 14, 24, 24, 17, 10, 1, 0, 0, 0, 6, 0, 0, 0, 0, 0, 0, 0, 1, 1]}, "mean_frequency_cm-1": 104, "mean_frequency_by_element_cm-1": {"Rb": 76, "Se": 107, "S": 182}, "debye_temperature_of_the_mean_frequency_K": 199, "widest_gap_cm-1": 210, "branch_groups": [{"branches": 33, "range_cm-1": [0, 164], "kinetic_energy_percent": {"Rb": 55, "Se": 30, "S": 15}}, {"branches": 2, "range_cm-1": [260, 264], "kinetic_energy_percent": {"Se": 100}}, {"branches": 1, "range_cm-1": [474, 476], "kinetic_energy_percent": {"S": 100}}], "zero_point_energy_meV_per_atom": 19.3, "vibrational_free_energy_meV_per_atom": {"50 K": 17, "100 K": 9, "200 K": -23, "298 K": -67, "600 K": -245, "1000 K": -540}, "vibrational_entropy_J_per_K_mol_atoms": {"50 K": 10.0, "100 K": 22.4, "200 K": 37.8, "298 K": 47.3, "600 K": 64.5, "1000 K": 77.2}, "isochoric_heat_capacity_J_per_K_mol_atoms": {"50 K": 14.6, "100 K": 20.6, "200 K": 23.4, "298 K": 24.2, "600 K": 24.7, "1000 K": 24.9}, "isochoric_specific_heat_at_298_K_J_per_g_K": 0.325, "mean_on_site_force_constant_N_per_m": {"Rb": 33, "Se": 79, "S": 96}, "rms_displacement_along_one_axis_at_298_K_Å": {"Rb": 0.162, "Se": 0.16, "S": 0.159}, "rms_displacement_along_one_axis_at_0_K_Å": {"Rb": 0.055, "Se": 0.054, "S": 0.066}, "rms_displacement_by_axis_at_298_K_Å": {"Rb": {"c": 0.173, "perpendicular to c": 0.156}, "Se": {"c": 0.149, "perpendicular to c": 0.165}, "S": {"c": 0.151, "perpendicular to c": 0.163}}}, "ground_state": {"method": "r²SCAN+rVV10", "program": "dft", "energy_above_hull_meV_per_atom": 8, "magnetic_order": "none"}, "notes_on_the_results": {"notes": ["The optical frequencies at Γ are without the shift of the longitudinal modes, which takes none above the highest.", "The zone's boundary is listed only where a wave doubles the cell. The softest mode there has 50% of its kinetic energy on Rb and 49% on Se, and moves the atoms mostly perpendicular to c."]}, "run_times": {"this_property": ["r²SCAN+rVV10 single point (12 atoms, 72 k-points): 28 s on 4 vCPUs (Intel Xeon).", "r²SCAN+rVV10 single point, 33 runs: from 7 s (12 atoms, 72 k-points) to 62 s (24 atoms, 36 k-points) on 16 vCPUs, summing to 17 min.", "r²SCAN DFPT permittivity and Born charges with their ground state (12 atoms, 80 k-points, further k-points of its own for the field's response): 30 s on 16 vCPUs (Intel Xeon).", "phonopy, phonon spectrum and thermal properties from given force constants (12 atoms): 3 s on 4 vCPUs (Intel Xeon).", "phonopy, phonon density of states from given force constants (12 atoms): 2 s on 4 vCPUs (Intel Xeon).", "phonopy, phonon dispersion from given force constants (12 atoms): 2 s on 4 vCPUs (Intel Xeon).", "Together these used 4.8 vCPU-hours."]}}